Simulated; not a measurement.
{"material": "amorphous Tb₀.₈Si₀.₂O₀.₉₇N₀.₄₂ on monolayer MoS₂", "family": "amorphous insulators on monolayer channels", "design": {"channel": "MoS2", "host": "Tb", "guest": "Si", "share": 0.2, "nitrogen": 0.3}, "what": "one periodic stack of amorphous Tb₀.₈Si₀.₂O₀.₉₇N₀.₄₂ and monolayer MoS₂, with two interfaces", "formula": "Mo12Tb40H8N22O51S24Si10", "method": "A stack is periodic, with one perfect trigonal prismatic sheet of 12 formula units between the two faces of a film of the insulator. The film was melted and quenched alone by the learned potential PET-MAD, with every mass set to 25 u, and four hydrogens on each face, which extra anions balance (two H₂O in an oxide). Restraints kept it within 21 Å, the anions apart, and each hydrogen on an anion near its face. That potential, with D3's dispersion, laid the sheet on the film and set the stack's height. Then r²SCAN+rVV10 relaxed its atoms for up to about eight steps at Γ, and r²SCAN at one other k-point lined up the sheet and the film's middle by the potentials at their atoms. The insulator's edges are medians over 6 cells of the glass alone, which PET-MAD quenched and r²SCAN relaxed. They are from PBE0 with 1/ε∞ of exact exchange, in one snapshot of PET-MAD's zero-point and 300 K vibrations. The sheet is cut from the 2H crystal, as r²SCAN+rVV10 relaxes that. Its edges are the free sheet's in HSE06, each moved as spin–orbit coupling moves r²SCAN's. The code is our DFT code, but for the crystal, the spin–orbit shifts and the glass's ε∞, which are VASP's.", "check_against_measurements": {"summary": "This method failed its check, against 20 barriers for holes by photoemission on MoS₂ and WS₂ of one or more layers. A change of insulator was 1.31 eV off (root mean square), where 0.5 was allowed and predicting no change gives 1.28. The values were 1.0 eV off, and the worst, one each of TiO₂ and ZnO, 2.5 eV. Three changes of channel on silica were 0.95 eV off, against 0.57. Six conduction edges by internal photoemission were from 0.4 eV too low to 1.4 eV too high. These figures are from before hydrogen was tethered to the anions in the melt. The channel's gap, which the barrier for electrons subtracts, is unchecked, as are the density, the permittivity and the bonds.", "properties": {}}, "known_limit": "Where our DFT code holds a lanthanide's 4f shell in the core, it uses pslibrary's PAW files with an added f projector. That projector was set by agreement with VASP, so a repeat in VASP isn't wholly independent.", "caveats": ["The barriers rest on the dipoles of the film's faces, which the potential and the assumed amount of hydrogen set, and the standard errors leave that out. The potential feels no long-range field, and nothing keeps a film unpolarised. So a stack's barriers are for the film's middle, between faces whose own can differ by 2 eV. An insulator that is grown on a sheet may meet it quite differently, and its screening of the sheet's gap isn't included.", "A stack has a gap if r²SCAN gives it over 0.3 eV at its one k-point. The others are averaged in, and the mean is unsound if they are the majority.", "The learned potential treated Tb as Y. DFT has Tb with its 4f shell in the core, so the edges leave out any 4f levels.", "By our own rule, a cell is partly crystallised if its cations' strongest Bragg peak is over half a perfect crystal's. Glassy ones have 0.15 to 0.4 of it, and some lie between.", "The hybrid's gaps of these glasses can miss those of real films by about 2 eV either way. Silica's is 9.9 eV against a measured 8.9 (Afanas'ev and Stesmans, 2000).", "The quick quench leaves defects in some films, such as molecules of water, or silicon with under four anions."], "this_stack": {"electron_barrier_ev": null, "hole_barrier_ev": null, "r2scan_gap_at_one_k_point_ev": 0.078}, "mean_of_all_stacks": {"electron_barrier_ev": null, "hole_barrier_ev": null, "percent_with_a_gap": 25.0}, "partly_crystallised": false, "strongest_bragg_peak_of_the_cations": 0.311, "closest_pair_across_without_hydrogen": {"atoms": "S–O", "angstrom": 3.07}, "hydrogens_on_no_anion": 0, "oxygens_with_two_or_more_hydrogens": 0, "silicons_with_under_four_anions": 0, "quench_ps": 14.4, "structure_from_learned_potential": {"lattice_angstrom": [[11.0, 0.0, 0.0], [-5.5, 9.526, 0.0], [0.0, 0.0, 25.476]], "sites_fractional": [["Mo", 0.1365, 0.6506, 0.05], ["S", 0.8028, 0.3155, 0.9897], ["S", 0.8018, 0.3125, 0.1109], ["Mo", 0.3026, 0.9824, 0.0493], ["S", 0.9683, 0.6493, 0.9896], ["S", 0.971, 0.6495, 0.1117], ["Mo", 0.1348, 0.1468, 0.0501], ["S", 0.7995, 0.8128, 0.9913], ["S", 0.8033, 0.8162, 0.1121], ["Mo", 0.3008, 0.481, 0.0501], ["S", 0.9664, 0.1449, 0.9907], ["S", 0.9691, 0.1485, 0.1117], ["Mo", 0.4677, 0.8152, 0.0504], ["S", 0.1354, 0.4839, 0.9896], ["S", 0.1345, 0.4815, 0.1109], ["Mo", 0.4684, 0.3138, 0.0506], ["S", 0.1345, 0.9807, 0.9888], ["S", 0.1371, 0.9826, 0.1113], ["Mo", 0.634, 0.6467, 0.0521], ["S", 0.3023, 0.3151, 0.9889], ["S", 0.2998, 0.3135, 0.1109], ["Mo", 0.7994, 0.9807, 0.0514], ["S", 0.4695, 0.6476, 0.9898], ["S", 0.4645, 0.6471, 0.1118], ["Mo", 0.6344, 0.1467, 0.0502], ["S", 0.3027, 0.8154, 0.9882], ["S", 0.3028, 0.8189, 0.1099], ["Mo", 0.8031, 0.4817, 0.051], ["S", 0.4701, 0.1493, 0.9888], ["S", 0.468, 0.1472, 0.1112], ["Mo", 0.9697, 0.8153, 0.0509], ["S", 0.636, 0.4822, 0.9907], ["S", 0.635, 0.479, 0.1126], ["Mo", 0.9687, 0.3144, 0.0504], ["S", 0.6331, 0.9794, 0.9901], ["S", 0.6336, 0.9814, 0.1119], ["O", 0.2378, 0.9564, 0.3837], ["N", 0.2402, 0.0651, 0.7163], ["O", 0.5057, 0.0528, 0.3315], ["O", 0.6058, 0.1699, 0.4312], ["O", 0.7328, 0.5712, 0.8054], ["Tb", 0.7352, 0.0696, 0.4108], ["Tb", 0.8217, 0.2946, 0.7389], ["Si", 0.4529, 0.0852, 0.2753], ["O", 0.2867, 0.449, 0.3099], ["O", 0.518, 0.8679, 0.744], ["O", 0.6279, 0.7034, 0.702], ["Tb", 0.0302, 0.3752, 0.4983], ["O", 0.3901, 0.3714, 0.2275], ["Tb", 0.412, 0.6449, 0.7257], ["O", 0.286, 0.6035, 0.404], ["Tb", 0.7471, 0.0199, 0.5581], ["Tb", 0.0579, 0.6424, 0.6692], ["Si", 0.4164, 0.8275, 0.6049], ["N", 0.8312, 0.4702, 0.2323], ["Si", 0.9261, 0.2751, 0.6199], ["N", 0.1413, 0.9763, 0.5551], ["Tb", 0.2331, 0.4573, 0.5993], ["O", 0.0059, 0.8007, 0.698], ["Tb", 0.3915, 0.5677, 0.2348], ["Tb", 0.1126, 0.2408, 0.7287], ["O", 0.6328, 0.5671, 0.3156], ["O", 0.4082, 0.9504, 0.2371], ["Tb", 0.4085, 0.7182, 0.4852], ["N", 0.7952, 0.8953, 0.6134], ["O", 0.7802, 0.0962, 0.3234], ["Tb", 0.9222, 0.7063, 0.8524], ["Tb", 0.7673, 0.4485, 0.5812], ["Si", 0.6033, 0.1387, 0.6395], ["O", 0.2356, 0.779, 0.3084], ["N", 0.6889, 0.2919, 0.8108], ["O", 0.4918, 0.3712, 0.7333], ["O", 0.09, 0.3145, 0.8868], ["O", 0.7741, 0.0779, 0.7715], ["Tb", 0.6152, 0.4491, 0.2375], ["N", 0.9656, 0.9996, 0.745], ["Tb", 0.4159, 0.3069, 0.6517], ["O", 0.0561, 0.6106, 0.8538], ["O", 0.4764, 0.1529, 0.6135], ["O", 0.0003, 0.4275, 0.3112], ["O", 0.912, 0.3178, 0.4233], ["O", 0.339, 0.5993, 0.8086], ["Tb", 0.0595, 0.0896, 0.5057], ["Si", 0.353, 0.7943, 0.2644], ["N", 0.6252, 0.4864, 0.631], ["Tb", 0.7487, 0.9368, 0.7061], ["O", 0.3459, 0.3567, 0.5758], ["N", 0.9858, 0.002, 0.2722], ["O", 0.2143, 0.2408, 0.8046], ["O", 0.9206, 0.5015, 0.5087], ["Tb", 0.4458, 0.1799, 0.3839], ["O", 0.0034, 0.3245, 0.7874], ["O", 0.915, 0.9046, 0.8727], ["O", 0.7845, 0.4817, 0.8883], ["O", 0.581, 0.2253, 0.2497], ["N", 0.5666, 0.6549, 0.5104], ["O", 0.4942, 0.8876, 0.5479], ["Tb", 0.9995, 0.8966, 0.6219], ["Tb", 0.46, 0.5841, 0.3629], ["Si", 0.0776, 0.9339, 0.7413], ["N", 0.4744, 0.7605, 0.2935], ["Tb", 0.6997, 0.5487, 0.7164], ["O", 0.7188, 0.4002, 0.3513], ["Tb", 0.0338, 0.6108, 0.2723], ["Tb", 0.389, 0.196, 0.7858], ["N", 0.7852, 0.1239, 0.8777], ["O", 0.6242, 0.3737, 0.5134], ["Tb", 0.2105, 0.2202, 0.2809], ["O", 0.2092, 0.5774, 0.5307], ["Tb", 0.2369, 0.7424, 0.8098], ["Tb", 0.9105, 0.3735, 0.8656], ["Tb", 0.0196, 0.9265, 0.3542], ["Tb", 0.758, 0.3974, 0.4453], ["N", 0.7532, 0.2265, 0.6053], ["Tb", 0.1107, 0.3924, 0.3724], ["Tb", 0.3083, 0.4217, 0.8532], ["N", 0.183, 0.3144, 0.4663], ["O", 0.7906, 0.8591, 0.3687], ["Tb", 0.9461, 0.1012, 0.8287], ["Tb", 0.6081, 0.0503, 0.8191], ["O", 0.3844, 0.9842, 0.7997], ["Si", 0.1842, 0.937, 0.4458], ["O", 0.0854, 0.8461, 0.7941], ["Tb", 0.3535, 0.0329, 0.542], ["O", 0.5979, 0.1613, 0.7021], ["Tb", 0.3596, 0.8359, 0.3793], ["N", 0.0125, 0.8863, 0.4483], ["O", 0.5466, 0.8433, 0.4181], ["N", 0.4945, 0.3681, 0.8581], ["O", 0.2338, 0.7113, 0.7256], ["Tb", 0.6175, 0.674, 0.6034], ["Si", 0.6688, 0.4222, 0.8403], ["O", 0.0228, 0.4484, 0.6248], ["N", 0.4231, 0.3739, 0.4071], ["Si", 0.2501, 0.2575, 0.4194], ["Tb", 0.3751, 0.9436, 0.7078], ["Tb", 0.4606, 0.4233, 0.5], ["Tb", 0.7703, 0.795, 0.4529], ["N", 0.8296, 0.0162, 0.4812], ["N", 0.2635, 0.8212, 0.6128], ["O", 0.2748, 0.4136, 0.6804], ["O", 0.5471, 0.9633, 0.6408], ["O", 0.3386, 0.1273, 0.2952], ["O", 0.9224, 0.2075, 0.6781], ["N", 0.9972, 0.2307, 0.5697], ["Tb", 0.7782, 0.282, 0.2958], ["Tb", 0.0986, 0.7134, 0.5358], ["O", 0.419, 0.6852, 0.6245], ["Tb", 0.7367, 0.8963, 0.2923], ["N", 0.1418, 0.1798, 0.3677], ["N", 0.2458, 0.6603, 0.2218], ["O", 0.8622, 0.4897, 0.7044], ["O", 0.9134, 0.6771, 0.3292], ["O", 0.2799, 0.1228, 0.4585], ["O", 0.6342, 0.6722, 0.2211], ["N", 0.2687, 0.859, 0.4744], ["O", 0.9423, 0.6751, 0.5983], ["Si", 0.7567, 0.5678, 0.3519], ["O", 0.7423, 0.59, 0.4145], ["H", 0.8382, 0.4372, 0.1955], ["H", 0.2403, 0.6881, 0.1843], ["H", 0.6654, 0.7067, 0.186], ["H", 0.9918, 0.9544, 0.2383], ["H", 0.8678, 0.8993, 0.9053], ["H", 0.0747, 0.2803, 0.9225], ["H", 0.7809, 0.0968, 0.916], ["H", 0.4797, 0.3205, 0.894]]}, "structure_after_r2scan": {"lattice_angstrom": [[11.0, 0.0, 0.0], [-5.5, 9.526, 0.0], [0.0, 0.0, 25.476]], "sites_fractional": [["Mo", 0.117, 0.6499, 0.0513], ["S", 0.7847, 0.3151, 0.9901], ["S", 0.7834, 0.3136, 0.1121], ["Mo", 0.2844, 0.9835, 0.0508], ["S", 0.9507, 0.6501, 0.99], ["S", 0.9519, 0.6494, 0.1132], ["Mo", 0.1177, 0.1481, 0.0518], ["S", 0.7815, 0.8134, 0.992], ["S", 0.7857, 0.8161, 0.1129], ["Mo", 0.2825, 0.4805, 0.0517], ["S", 0.9492, 0.1457, 0.9921], ["S", 0.9508, 0.1486, 0.1135], ["Mo", 0.4503, 0.8151, 0.052], ["S", 0.1167, 0.4833, 0.9907], ["S", 0.1155, 0.4813, 0.1127], ["Mo", 0.4514, 0.3155, 0.052], ["S", 0.117, 0.982, 0.99], ["S", 0.1187, 0.9824, 0.1131], ["Mo", 0.6163, 0.6464, 0.053], ["S", 0.2855, 0.3157, 0.9902], ["S", 0.283, 0.3141, 0.1127], ["Mo", 0.7817, 0.9813, 0.0526], ["S", 0.4507, 0.6473, 0.991], ["S", 0.4481, 0.6467, 0.1136], ["Mo", 0.6167, 0.1476, 0.0514], ["S", 0.2848, 0.8158, 0.9898], ["S", 0.2839, 0.8183, 0.1115], ["Mo", 0.7853, 0.4827, 0.0517], ["S", 0.4517, 0.15, 0.9899], ["S", 0.4504, 0.1482, 0.1128], ["Mo", 0.9519, 0.8156, 0.0518], ["S", 0.6183, 0.4826, 0.9911], ["S", 0.6186, 0.4799, 0.1141], ["Mo", 0.9504, 0.3146, 0.0517], ["S", 0.6155, 0.9801, 0.9908], ["S", 0.6157, 0.9819, 0.1138], ["O", 0.2515, 0.9649, 0.3823], ["N", 0.2368, 0.0624, 0.7147], ["O", 0.5244, 0.0698, 0.3244], ["O", 0.6044, 0.1592, 0.4277], ["O", 0.7347, 0.5653, 0.8047], ["Tb", 0.7477, 0.0661, 0.4102], ["Tb", 0.8254, 0.2936, 0.7382], ["Si", 0.4607, 0.0928, 0.2693], ["O", 0.294, 0.4541, 0.3108], ["O", 0.5194, 0.8645, 0.7452], ["O", 0.6321, 0.7023, 0.7005], ["Tb", 0.0353, 0.379, 0.4987], ["O", 0.3978, 0.3779, 0.2253], ["Tb", 0.4147, 0.6399, 0.7258], ["O", 0.2855, 0.6083, 0.4035], ["Tb", 0.7595, 0.0219, 0.5591], ["Tb", 0.0626, 0.6408, 0.6683], ["Si", 0.4229, 0.8306, 0.6051], ["N", 0.8354, 0.4752, 0.2286], ["Si", 0.933, 0.275, 0.6197], ["N", 0.1696, 0.9819, 0.5541], ["Tb", 0.2427, 0.4644, 0.5984], ["O", 0.0066, 0.796, 0.6987], ["Tb", 0.3997, 0.5763, 0.2377], ["Tb", 0.1182, 0.2383, 0.7279], ["O", 0.6397, 0.5851, 0.3184], ["O", 0.4042, 0.9519, 0.2334], ["Tb", 0.4169, 0.7265, 0.4855], ["N", 0.8118, 0.8983, 0.6137], ["O", 0.7893, 0.093, 0.3225], ["Tb", 0.9232, 0.7042, 0.8514], ["Tb", 0.7758, 0.447, 0.5832], ["Si", 0.6083, 0.1355, 0.6407], ["O", 0.2359, 0.788, 0.3069], ["N", 0.6939, 0.2897, 0.8118], ["O", 0.49, 0.3678, 0.732], ["O", 0.0908, 0.3118, 0.8897], ["O", 0.7796, 0.0787, 0.7714], ["Tb", 0.6205, 0.4538, 0.2437], ["N", 0.9652, 0.9946, 0.7468], ["Tb", 0.4145, 0.299, 0.6489], ["O", 0.0589, 0.6094, 0.8553], ["O", 0.4793, 0.1445, 0.614], ["O", 0.9953, 0.4225, 0.3116], ["O", 0.9114, 0.315, 0.4233], ["O", 0.3427, 0.5951, 0.8094], ["Tb", 0.0735, 0.0958, 0.5078], ["Si", 0.352, 0.7989, 0.2633], ["N", 0.6242, 0.4821, 0.6287], ["Tb", 0.7527, 0.9351, 0.7054], ["O", 0.3398, 0.3467, 0.5736], ["N", 0.9929, 0.9994, 0.2712], ["O", 0.2126, 0.2352, 0.8057], ["O", 0.9193, 0.5025, 0.5085], ["Tb", 0.4536, 0.188, 0.379], ["O", 0.0069, 0.3248, 0.7888], ["O", 0.914, 0.9002, 0.8754], ["O", 0.7853, 0.4799, 0.8892], ["O", 0.5884, 0.2276, 0.2409], ["N", 0.5748, 0.6561, 0.5112], ["O", 0.5005, 0.8991, 0.5482], ["Tb", 0.0176, 0.9024, 0.6225], ["Tb", 0.4668, 0.5929, 0.3675], ["Si", 0.0765, 0.9293, 0.7415], ["N", 0.474, 0.7697, 0.2942], ["Tb", 0.699, 0.5438, 0.7149], ["O", 0.704, 0.3968, 0.346], ["Tb", 0.0331, 0.6077, 0.2729], ["Tb", 0.3883, 0.1911, 0.7845], ["N", 0.7813, 0.1144, 0.8798], ["O", 0.6124, 0.3421, 0.5152], ["Tb", 0.2144, 0.2247, 0.2791], ["O", 0.2154, 0.5845, 0.529], ["Tb", 0.2429, 0.7406, 0.81], ["Tb", 0.9134, 0.3716, 0.8648], ["Tb", 0.0328, 0.9297, 0.3539], ["Tb", 0.7564, 0.3895, 0.4463], ["N", 0.7588, 0.225, 0.6072], ["Tb", 0.116, 0.3954, 0.3723], ["Tb", 0.3085, 0.4167, 0.8538], ["N", 0.1866, 0.315, 0.4653], ["O", 0.8072, 0.8676, 0.3709], ["Tb", 0.9485, 0.0964, 0.8279], ["Tb", 0.6096, 0.0467, 0.818], ["O", 0.3847, 0.9811, 0.799], ["Si", 0.2013, 0.9438, 0.4449], ["O", 0.0892, 0.8442, 0.7942], ["Tb", 0.3948, 0.0629, 0.5319], ["O", 0.5996, 0.1572, 0.7034], ["Tb", 0.3727, 0.8425, 0.3768], ["N", 0.0284, 0.8868, 0.4504], ["O", 0.5552, 0.8344, 0.4148], ["N", 0.4964, 0.366, 0.8582], ["O", 0.2349, 0.7036, 0.7267], ["Tb", 0.6287, 0.6776, 0.603], ["Si", 0.6704, 0.4183, 0.8407], ["O", 0.0279, 0.4482, 0.6221], ["N", 0.4316, 0.3824, 0.4076], ["Si", 0.259, 0.2623, 0.419], ["Tb", 0.3755, 0.9385, 0.7062], ["Tb", 0.4677, 0.4235, 0.5012], ["Tb", 0.7837, 0.7962, 0.4548], ["N", 0.8408, 0.0159, 0.4818], ["N", 0.2666, 0.813, 0.6176], ["O", 0.2792, 0.414, 0.6794], ["O", 0.5545, 0.9607, 0.6422], ["O", 0.3509, 0.1389, 0.2914], ["O", 0.9317, 0.2099, 0.6783], ["N", 0.0016, 0.2286, 0.5692], ["Tb", 0.7726, 0.2714, 0.2958], ["Tb", 0.1116, 0.7272, 0.5346], ["O", 0.4299, 0.6884, 0.6217], ["Tb", 0.7441, 0.8903, 0.293], ["N", 0.1552, 0.1822, 0.3664], ["N", 0.2481, 0.66, 0.2215], ["O", 0.8578, 0.4812, 0.698], ["O", 0.9137, 0.6732, 0.3295], ["O", 0.2931, 0.13, 0.4573], ["O", 0.6428, 0.6796, 0.2232], ["N", 0.2911, 0.8704, 0.4723], ["O", 0.9511, 0.6813, 0.5976], ["Si", 0.7573, 0.5687, 0.353], ["O", 0.7493, 0.5852, 0.416], ["H", 0.8212, 0.4188, 0.1951], ["H", 0.2329, 0.6863, 0.1849], ["H", 0.6811, 0.7169, 0.189], ["H", 0.0028, 0.9482, 0.239], ["H", 0.8512, 0.8888, 0.9039], ["H", 0.0701, 0.2704, 0.9242], ["H", 0.793, 0.0853, 0.9166], ["H", 0.4782, 0.3096, 0.8923]]}, "definitions": "The barrier for holes is the channel's valence edge less the insulator's, and that for electrons is the insulator's conduction edge less the channel's. By our own rule, the glass's valence edge passes over one filled level for every 20 anions, which in oxides usually puts it 0.2 to 0.7 eV under the highest, and with nitrogen can put it further. Its conduction edge passes over up to as many empty levels that are spread over fewer than ten atoms.", "notes_on_the_results": {"why_null": "Most of this design's stacks have no gap, so charge can cross their interfaces and pin the line-up. The mean barriers are left null, as are those of each stack with no gap."}, "run_times": ["r²SCAN and HSE06 on the channel in our DFT code, 2 runs (3 to 12 atoms): 8 to 30 s each on 16 vCPUs (AMD EPYC, Intel Xeon).", "melt, quench and vibrations of the glass with PET-MAD, 6 runs (103 atoms): 1,959 to 2,384 s each on 4 vCPUs (AMD EPYC).", "r²SCAN relaxation of the glass in our DFT code, 6 runs (103 atoms): 159 to 910 s each on 16 vCPUs (AMD EPYC, Intel Xeon).", "levels of the glass in our DFT code, once with HSE06 and twice with dielectric-dependent PBE0, 6 runs (103 atoms): 219 to 368 s each on 16 vCPUs (AMD EPYC).", "melt and quench of the film with PET-MAD, 16 runs (131 atoms): 889 to 2,569 s each on 4 vCPUs (AMD EPYC, Intel Xeon).", "relaxation of the sheet on the film with PET-MAD and D3, 16 runs (167 atoms): 389 to 765 s each on 4 vCPUs (AMD EPYC).", "r²SCAN+rVV10 relaxation of the stack in our DFT code, 16 runs (167 atoms): 89 to 169 s each on 16 vCPUs (AMD EPYC, Intel Xeon)."]}